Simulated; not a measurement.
{"formula": "RbTbS2", "space_group": "R-3m", "property": "surface energy and band edges", "of": {"face": "(1 0 -1 4)", "termination": "S, with RbTb at 0.22 Å beneath it as cut"}, "method": {"name": "r²SCAN+rVV10 on a slab, with HSE06 for the band edges that are marked so", "program": "our DFT code", "known_error": "In our tests on ten faces, ionisation energies were on average 0.4 eV off in HSE06 and 0.8 in r²SCAN, and up to 1.1 and 1.7 too low (MgO), and seven faces' affinities 0.3 and 0.4 eV off on average, and up to 0.9 and 1.2; the surface energy is untested."}, "notes": ["The cut breaks 5.5 Rb–S (3.30 Å) and 5.5 Tb–S (2.77 Å) bonds per nm², for the two new faces together.", "The band edges leave out the 4f levels of Tb, which may really lie in the gap and set the ionisation energy or the affinity.", "The slab is bare and stoichiometric. A learned potential (PET-OMat) chose its cut and starting positions, from which r²SCAN+rVV10 relaxed it, with its middle held. A reconstruction may have been missed.", "The remaining notes are on the crystal's structure and ground state.", "Tb is calculated as trivalent, with its 4f electrons held in the core, so their moment and levels are left out. Its PAW file is pslibrary's, regenerated with an added f projector that was set by agreement with VASP.", "The gap in r²SCAN+rVV10 is usually too narrow, but the 4f levels that are left out, above all Pr's and Tb's, can really lie inside a wide gap, and make the real one narrower still."], "values": {"surface_energy_J_per_m2": 0.52, "ionisation_energy_eV": 4.91, "electron_affinity_eV": 2.33, "ionisation_energy_hse06_eV": 5.22, "electron_affinity_hse06_eV": 2.05, "gap_at_face_eV": 2.58, "tensile_surface_stress_averaged_over_directions_N_per_m": 0.6, "outer_atoms_move_out_from_slab_middle_A": {"S": -0.02}}, "structure": {"cell": {"a": 4.058, "c": 22.838}, "sites": [["Rb", "3a", 0, 0, 0], ["Tb", "3b", 0, 0, 0.5], ["S", "6c", 0, 0, 0.2315]], "relaxed_in": "r²SCAN+rVV10", "starting_structure": "a measured one from the Crystallography Open Database", "slab": {"atoms": 28, "thickness_A": 20.9, "surface_cell": {"a": 4.06, "b": 8.94, "gamma": 90.0}}}, "ground_state": {"method": "r²SCAN+rVV10", "program": "our DFT code", "energy_above_hull_meV_per_atom": 0, "magnetic_order_without_4f_moments": "none"}, "run_times": {"this_property": ["The learned potential PET-OMat, first guess at the structure, which DFT may not use (4 atoms): 8 s on 4 vCPUs (AMD EPYC).", "The learned potential PET-OMat, screening and relaxations of candidate slabs, 3 runs (at most 128 atoms): from 19 s (1 face) to 2.3 min (13 faces) on 16 vCPUs (AMD EPYC), summing to 3.1 min.", "Our DFT code, r²SCAN+rVV10 relaxation in a fixed cell, 6 runs (cell with vacuum): from 10 s (28 atoms, 8 k-points, 5 steps) to 65 s (48 atoms, 6 k-points, 4 steps) on 16 vCPUs, summing to 2.6 min.", "Our DFT code, r²SCAN+rVV10 single point, 7 runs: from 8 s (8 atoms, 60 k-points) to 46 s (20 atoms, 6 k-points, cell with vacuum) on 4 vCPUs (Intel Xeon), summing to 2.7 min.", "Our DFT code, r²SCAN+rVV10 single point, 5 runs (cell with vacuum): from 9 s (28 atoms, 15 k-points) to 31 s (32 atoms, 9 k-points) on 16 vCPUs, summing to 99 s.", "Our DFT code, r²SCAN+rVV10 single point with band energies, 3 runs (cell with vacuum): from 15 s (24 atoms, 15 k-points, bands at 26 k-points) to 59 s (48 atoms, 9 k-points, bands at 20 k-points) on 16 vCPUs (Intel Xeon), summing to 1.7 min.", "Our DFT code, r²SCAN+rVV10 single point with band energies, 2 runs (4 atoms, bands at 1 k-point): 7 s (64 k-points) and 9 s (100 k-points) on 4 vCPUs (Intel Xeon).", "Our DFT code, HSE06 single point, 4 runs: from 17 s (4 atoms, 100 k-points) to 14 min (32 atoms, 4 k-points, cell with vacuum) on 16 vCPUs (Intel Xeon), summing to 20 min.", "Together these used 7.8 vCPU-hours.", "These runs were for 3 cuts of its faces together."]}}